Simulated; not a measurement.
{"formula": "Ba2CeCo2O6", "space_group": "C2/m", "property": "band gap", "method": {"name": "HSE06, without phonons or spin–orbit coupling", "program": "dft", "known_error": "In our tests on 44 magnetic insulators of 3d metals, HSE06 missed the measured gap, mostly an edge of absorption, by 0.7 eV on average, and was usually too wide."}, "notes": ["Whether the gap is direct is judged in the zone of the magnetic cell, which is twice as large as the crystal's primitive cell and folds its bands.", "Excitations within a partly filled d shell can absorb light far below this gap.", "The remaining notes are on the crystal's structure and ground state.", "r²SCAN+U can choose the wrong magnetic order, or give one to a crystal that really has none.", "With a U, an order of the d orbitals can distort a crystal far more than it really does."], "values": {"band_gap_eV": 2.77, "gap_type": "indirect, but nearly direct", "least_direct_gap_eV": 2.8, "sizes_of_the_largest_moments_within_atomic_spheres_μB": {"Co": 2.4, "O": 0.11}}, "structure": {"cell": {"a": 10.608, "b": 5.967, "c": 6.636, "beta": 120.52}, "sites": [["Ba", "4i", 0.2155, 0, 0.6779], ["Ce", "2a", 0, 0, 0], ["Co", "4i", 0.439, 0, 0.254], ["O", "4i", 0.2391, 0, 0.1144], ["O", "8j", 0.0561, 0.2498, 0.2911]], "relaxed_in": "r²SCAN+U (U = 1 eV on Ce and 2.3 eV on Co)", "starting_structure": "a calculated one from the Alexandria database"}, "ground_state": {"method": "r²SCAN+U", "program": "dft", "energy_above_hull_meV_per_atom": 64, "band_gap_eV": 1.71, "magnetic_order": "antiferromagnetic"}, "notes_on_the_results": {"notes": ["The remaining notes are on the crystal's structure and ground state.", "The crystal's relaxation began in space group R-3m with 11 atoms in the primitive cell, and didn't keep that symmetry."]}, "run_times": {"this_property": ["HSE06 single point with band energies (22 atoms, 24 k-points, bands at 4 k-points, spin-polarised): 12 min on 16 vCPUs (Intel Xeon)."]}}